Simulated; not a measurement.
{"material": "an amorphous solid of 50.4% CaO, 27.3% Al₂O₃, 9.2% BaO, 2.2% Y₂O₃, 4.8% B₂O₃, 6.2% MgO by moles", "nominal_atomic_percent": {"Al": 18.02, "B": 3.15, "Ba": 3.04, "Ca": 16.63, "Mg": 2.04, "O": 55.66, "Y": 1.46}, "how_its_cells_were_made": "The learned potential PET-MAD-S 1.6 cooled 6 melts of about 97 atoms (starting temperature 3400 to 4200 K) at 95 to 110 K/ps, with its pressure corrected to DFT's, to 45% of their starting temperature, and then to 300 K in a few ps. VASP, in r²SCAN+rVV10 without spin, then relaxed each glass's atoms and volume at 0 K. Springs kept the hot anions from pairing. So fast a quench leaves more disorder than a real glass has, and the composition may really crystallise or unmix.", "cell": "Number 2 of 6. One cell's values scatter about the glass's.", "atoms_in_the_cell": {"Al": 17, "B": 3, "Ba": 3, "Ca": 16, "Mg": 2, "O": 54, "Y": 2}, "structure": {"method": "A learned potential's quench, last relaxed in r²SCAN+rVV10 by our DFT code.", "cubic_cell_side_angstrom": 10.91, "positions_angstrom": {"Al": [[4.71, 7.7, 4.4], [9.01, 6.3, 10.3], [8.19, 1.35, 10.68], [3.88, 7.21, 1.18], [5.17, 9.58, 0.31], [6.88, 0.12, 7.75], [7.44, 4.14, 0.64], [7.73, 9.96, 2.02], [2.76, 3.75, 7.89], [1.7, 6.61, 2.8], [2.74, 9.73, 3.78], [2.29, 6.23, 5.7], [2.05, 0.88, 1.41], [0.49, 2.58, 6.66], [9.77, 5.36, 2.49], [9.25, 0.63, 5.96], [5.84, 7.26, 9.66]], "B": [[8.68, 8.89, 6.75], [10.75, 8.44, 9.45], [5.92, 3.91, 2.91]], "Ba": [[0.73, 4.01, 10.81], [4.04, 1.31, 9.49], [0.05, 9.23, 1.49]], "Ca": [[8.77, 3.81, 4.94], [5.93, 2.66, 5.77], [0.8, 9.36, 6.89], [9.9, 7.7, 4.46], [5.44, 4.57, 8.38], [4.44, 8.69, 7.34], [10.85, 5.95, 7.42], [7.04, 7.04, 2.57], [2.17, 3.47, 3.38], [4.14, 4.39, 0.68], [8.64, 3.52, 8.39], [9.37, 1.8, 2.35], [0.26, 0.79, 9.19], [8.04, 9.27, 9.9], [6.29, 10.24, 4.99], [7.03, 6.51, 6.42]], "Mg": [[2.42, 9.34, 9.82], [0.61, 0.94, 4.27]], "O": [[9.87, 5.23, 9.27], [2.64, 2.52, 1.18], [7.64, 1.09, 6.47], [7.61, 2.44, 1.04], [10.91, 6.68, 2.43], [6.43, 7.87, 4.76], [3.57, 8.78, 0.45], [10.21, 3.84, 6.65], [1.61, 2.3, 5.3], [8.78, 5.39, 0.94], [8.67, 10.82, 0.75], [6.8, 3.36, 3.79], [4.1, 2.85, 7.12], [7.3, 0.69, 9.32], [7.16, 4.29, 6.76], [10.25, 9.61, 8.92], [1.47, 2.57, 8.17], [0.92, 7.34, 5.9], [5.25, 10.91, 7.19], [4.6, 3.51, 2.86], [9.65, 1.51, 4.53], [3.12, 0.08, 2.59], [1.68, 10.43, 5.02], [9.35, 9.74, 5.86], [2.08, 5.1, 7.04], [10.53, 3.8, 2.53], [4.93, 6.44, 10.89], [2.05, 5.52, 4.11], [2.56, 6.01, 1.37], [6.59, 8.93, 1.14], [9.97, 7.81, 10.42], [5.48, 6.76, 8.04], [7.54, 7.07, 9.87], [4.17, 9.36, 4.74], [0.54, 0.85, 2.33], [10.62, 0.98, 6.98], [6.95, 0.18, 3.07], [8.79, 8.8, 2.79], [4.74, 1.13, 4.7], [2.67, 10.18, 7.99], [8.75, 5.8, 3.85], [7.6, 9.39, 7.47], [3.45, 4.0, 9.49], [5.11, 0.37, 0.56], [2.0, 8.32, 3.06], [6.32, 4.76, 1.87], [1.08, 8.0, 9.13], [5.54, 9.03, 9.56], [9.04, 7.58, 6.77], [1.76, 0.06, 10.77], [3.9, 6.9, 5.71], [6.93, 4.09, 9.91], [9.65, 2.15, 10.09], [4.69, 7.22, 2.73]], "Y": [[3.28, 0.8, 6.18], [5.11, 1.26, 2.56]]}}, "density": {"method": "The volume that VASP's r²SCAN+rVV10 gave after the learned potential's quench.", "known_error": "It was 4% from the measured density (root mean square) in 45 oxide glasses and dense films.", "g_per_cm3": 3.37}, "thermal_conductivity": {"method": "Calculated by the harmonic theory of Allen and Feldman, in r²SCAN+rVV10 without spin, by our plane-wave PAW DFT code. That relaxed the cell's atoms again at its volume, to 0.003 eV/Å, and found its force constants by perturbation theory, at 500 eV and Γ. They were interpolated to 4×4×4 wavevectors, with the long-ranged forces of the Born charges. A mode's diffusivity sums its couplings to the others by the heat flux, and we gave that sum's delta function a Gaussian's standard deviation of 1.2 meV, which is four spacings of the lower half of the modes. The modes have Bose–Einstein statistics, and the structure is frozen at every temperature. Anharmonicity, the long free paths of sound waves, any electrons' heat and a film's interfaces are left out.", "known_error": "It usually reads low, and it failed its check on films. For about 55 bulk oxide glasses at room temperature, it gave a median 0.8 of the measured value, and 0.65 to 1.1 for eight in ten. About a quarter of those were measured as diffusivities, which we multiplied by our own heat capacities. For 19 oxide and nitride films the median was 0.8 too, but that range was 0.5 to 1.6, and it predicted the changes between one laboratory's films no better than assuming none. In–Zn and In–Ga–Zn oxides read 0.45 to 0.75, and no oxide of Hf or Zr could be checked. Other temperatures are nearly unchecked, and the cold values can be much lower still, as Si₃N₄'s was at 100 K.", "at_300_k_w_per_m_k": 0.937, "along_x_y_and_z_at_300_k_w_per_m_k": [0.906, 0.859, 1.05], "by_temperature_w_per_m_k": {"100 K": 0.478, "150 K": 0.673, "200 K": 0.798, "250 K": 0.88, "300 K": 0.937, "400 K": 1.01, "500 K": 1.04, "600 K": 1.07}}, "dielectric_response": {"method": "Perturbation theory in r²SCAN+rVV10 by our DFT code, on a shifted 2×2×2 mesh, with the ions' part from the harmonic modes at Γ. One soft mode can dominate that part in a cell.", "known_error": "These weren't themselves checked against measurements. In 356 oxide cells both constants were a median 2% above those of a method in VASP, whose static constant erred by about 25% against measured oxides. That one was 1.6 to 1.8 times too high for five of nine films with much La or Zr, and only 0.4 to 0.6 of the four highest measured constants, those of Nb₂O₅, SrTa₂O₆, LaLuO₃ and a bismuth borate.", "electronic_dielectric_constant": 3.01, "static_dielectric_constant": 11.7, "mean_born_charges_e": {"Al": 2.53, "B": 1.97, "Ba": 2.63, "Ca": 2.33, "Mg": 1.9, "O": -1.95, "Y": 3.58}}, "run_times": ["r²SCAN+rVV10 relaxation, perturbation theory with a field and Allen–Feldman sums in our DFT code (97 atoms): 451 s on 16 vCPUs (AMD EPYC)."]}